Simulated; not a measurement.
{"what": "Modifying a surface, as before an etch: added HF, on a rearranged form of amorphous SiO₂ with F", "coverage": "1 HF molecule in the cell, which is 0.7 per nm²", "series": "The coverage changes, through 1, 2, 4, 6 and 8 in the cell.", "method": "Plane-wave PAW DFT in our DFT code, with a smooth cutoff centred on 570 eV, a Γ-centred 2×2 mesh, a dipole correction, and Gaussian smearing of 0.02 eV, extrapolated to zero. Slabs and gases were relaxed in r²SCAN+rVV10. RPBE, rev-vdW-DF2 and HSE06 are single points on the r²SCAN+rVV10 structures and lattice, and of those only rev-vdW-DF2 has dispersion. The cell keeps the untreated lattice, so a modified layer can be strained. Energies have no zero-point, thermal or spin–orbit terms, and none is a barrier. Each slab's energy had a search for lower electronic states, spin-polarised ones included (a lighter one in HSE06). Each gas is the lowest of a few shapes, in each functional's own lowest spin, which needn't be the measured ground state.", "starting_surface": "F₆H₆O₅₄Si₂₉, over 145.1 Å². The slab was cut from a glass that the learned potential PET-MAD-S 1.6 quenched from the melt, and that r²SCAN+rVV10 relaxed to zero stress. Its lower part is held, and the cut bonds there are capped with H or OH. That potential chose which silanols to condense, and annealed the top, and r²SCAN+rVV10 then chose among several forms. F took the place of every silanol's OH, and one Si bears two. This is one patch of 1.5 nm² of one glass, whose sites differ from each other and from other patches'. It has strained small rings, and hollows about 5 Å deep. Its highest filled level lies at its back. All that, and any count in its name, describes the surface as it was first made. A further search with nothing added, on learned potentials and then in DFT, found a rearranged form, which is the start here. Its energy against the first, in eV a cell, is -1.61 in r²SCAN+rVV10, -1.81 in RPBE and -1.60 in rev-vdW-DF2. Back bonds broken: 3 Si–O. New ones: 3 Si–O. Atoms other than H, N, O, S and halogens that lie over 1.2 Å from the first places that they best match: 5 Si (up to 2.1 Å). Its top, from which heights count, lies 0.7 Å above the first form's. A real surface needn't have this form.", "search": "Basin hopping with short anneals, on the learned potentials PET-MAD-XS and PET-MAD-S (1.6), which have no spin, tried 3,520 structures, with the added atoms on the surface, in its bonds and beneath it. The lowest from a search that began on the surface as it was first made was a start and a candidate too. The surface's own atoms could move, but none was added or lost. A structure didn't count if a molecule had come off (but for a hydride that hydrogen bonds hold), if two like added atoms had bonded, if one lay among the held atoms, or if it stood over 6 Å above the starting top. DFT calculated 18 of them and relaxed 9, with PET-MAD-S choosing the optimiser's steps. The lowest in this cell needn't be the real surface's form, nor one that it can reach.", "known_errors": "This surface's values haven't been checked against measurements. On elemental metals, r²SCAN+rVV10 overbound 14 measured adatoms by a mean 12% of their bonds (0.41 eV), and RPBE erred by 5%. Against nine measured enthalpies of reactions among main-group gases, the bare electronic energies were off by a mean 2% (0.16 eV) in r²SCAN+rVV10, 8% in RPBE, 5% in rev-vdW-DF2 and 2% in HSE06. Against four of tungsten's fluorides, which also lack spin–orbit coupling, r²SCAN+rVV10 overbound by a mean 7% (0.9 eV). Removal energies haven't been checked against measurements, and aren't etch rates. They can jump by several eV between coverages, with how well the hole heals. Of about 1,600 whose remaining atoms another calculation also reached, a fifth were over 10% lower with the rest in its lowest known form. RPBE's removal energies can be far below the others'. In one test each on Si, TiN and HfO₂, relaxing the slabs in RPBE at its own volume raised them by 1, 5 and 19% (up to 0.65 eV), which closed under a fifth of that difference. A second search, twice as hard and from another seed, ended over 0.05 eV a cell above or below the first in 3 of 78 plain overlayers, and in 33 of 76 rebuilt layers. Those 33 differed by a median 3% of the mean reaction energy (0.04 eV), and four by over 10%. On the same structures and one k-point, VASP differed from our DFT code by a mean 0.7% in both 173 reaction energies (0.01 eV) and 100 removal energies (0.03 eV). Lower structures can still have been missed. A rebuilt layer's shift of levels depends on the structure that its search ended in, which all the methods share. In 76 such layers a second search moved it by a mean 22% (0.24 eV) in r²SCAN+rVV10, and by up to 2 eV, with a change of sign. It moved 78 plain overlayers' shifts by a mean 4%, and seven of those by 0.05 to 0.5 eV.", "lowest_structure_in_r²SCAN+rVV10": "Back bonds broken in the cell: 1. Added atoms that lie beneath a neighbour, other than H on N, O or a halogen: 0. Atoms other than H, N, O, S and halogens that lie over 1.2 Å from the starting places that they best match: 1 Si (up to 1.3 Å). Still whole: 0 of the 1 HF.", "reaction_energies_eV (negative is downhill)": [{"reaction": "HF(g) → HF(surface, split or whole)", "mean_from_the_starting_surface": {"r²SCAN+rVV10": -1.06, "RPBE": -0.89, "rev-vdW-DF2": -0.97, "HSE06": -0.95}, "methods_on_its_sign": "they agree"}], "taking_off_an_atom": {"about": "The energy to take one atom of the surface into the gas, alone or with ligands from within 5 Å. PET-MAD-S ranked up to 12 unlike atoms that have enough within that reach, mostly with only their own and the nearest others, and DFT relaxed what the easiest of those left behind. That had no further search, so each value is an upper bound on its reaction's energy in this cell. A lone atom was taken from a modified site. Bonds and moves are net changes, since a like atom can drop into the hole. Only these products were tried.", "from_this_surface": [{"leaves_as": "SiF₄(g)", "its_unpaired_electrons_in_r²SCAN+rVV10": 0, "energy_eV": {"r²SCAN+rVV10": 6.44, "RPBE": 5.38, "rev-vdW-DF2": 5.98, "HSE06": 6.06}, "methods_on_the_sign": "they agree", "bonds_cut": {"Si–O": 3, "Si–F": 3}, "net_bonds_gained_by_the_rest": {"Si–O": 3}, "its_ligands": "It had 1 of its 4 ligands, and took 3 from other atoms.", "atoms_tried": 3, "largest_move_of_the_rest_Å": 1.42}]}, "the_modified_layer": {"about": "All in r²SCAN+rVV10, as means over each group. For the surface's own atoms, two numbers are the values before and after the modification. Bonds are judged by distance. A back bond joins two of the starting surface's atoms, other than H and terminal groups, and counts as broken once it's 25% longer or another atom has gone into it. ICOHP (more negative for a stronger covalent bond, and not a bond energy) and the bond order ICOBI come from our DFT code's own, still provisional projection, and compare only between bonds of the same elements. Bader's charges are left out where their basins are in doubt. Löwdin's depend on the projection, and show only trends.", "added_atoms": [{"atoms": "1 F, bonded to 1 Si", "height_over_those_Å": 0.19, "Bader_charge_e": -0.86, "Löwdin_charge_e": -0.47, "F–Si": {"length_Å": 1.566, "ICOHP_eV": -9.19, "ICOBI": 0.69}}, {"atoms": "1 H, bonded to 1 O", "height_over_those_Å": 0.64, "Bader_charge_e": 0.63, "Löwdin_charge_e": 0.44, "H–O": {"length_Å": 0.96, "ICOHP_eV": -9.25, "ICOBI": 0.78}}], "lowest_and_highest_added_atom_over_the_starting_top_Å": [-1.96, -0.92], "mean_distance_to_the_nearest_like_added_atom_Å": {"H": 12.04, "F": 12.04}, "the_surface's_atoms": [{"atoms": "1 O, bonded to 1 H of the added atoms", "rise_Å": 0.38, "Bader_charge_e": [-1.68, -1.45], "change_of_Löwdin_charge_e": 0.07, "back_bonds_an_atom": {"before": 2.0, "kept": 1.0, "broken": 1.0}, "kept_back_bonds": {"to": "Si", "length_Å": [1.621, 1.608], "ICOHP_eV": [-9.07, -9.4], "ICOBI": [0.772, 0.832]}}, {"atoms": "1 Si, bonded to 1 F of the added atoms", "rise_Å": -0.11, "Bader_charge_e": [3.37, 3.38], "change_of_Löwdin_charge_e": 0.07, "back_bonds_an_atom": {"before": 3.0, "kept": 2.0, "broken": 1.0}, "kept_back_bonds": {"to": "O", "length_Å": [1.622, 1.601], "ICOHP_eV": [-8.9, -9.2], "ICOBI": [0.75, 0.779]}}], "broken_back_bonds_in_the_cell": 1}, "levels_eV": {"about": "The edges are the highest filled and lowest empty levels on the mesh, from the vacuum over the top face. The whole slab's are often states of its untreated back, so the upper half's take only levels with a third or more of their weight above about the starting slab's middle, and can jump by 1 eV or more as a level crosses that share. They are a thin slab's, which may be surface states, and aren't the bulk's ionisation energy or electron affinity.", "edges": {"r²SCAN+rVV10": {"before": {"whole_slab": [-9.01, -2.43], "upper_half": [-9.15, -2.43]}, "after": {"whole_slab": [-8.78, -2.22], "upper_half": [-8.92, -2.22]}}, "HSE06": {"before": {"whole_slab": [-9.98, -2.27], "upper_half": [-10.05, -1.92]}, "after": {"whole_slab": [-9.76, -2.05], "upper_half": [-9.84, -2.05]}}}, "rise_of_the_vacuum_level_over_the_held_atoms'_potential": {"r²SCAN+rVV10": -0.23, "RPBE": -0.22, "rev-vdW-DF2": -0.23, "HSE06": -0.24}}, "other_structures": {"others_that_r²SCAN+rVV10_relaxed_to_within_0.01_to_0.2_eV_a_cell": 3, "some_with_other_sites_or_bonds (which needn't be the next lowest)": [{"r²SCAN+rVV10_energy_above_this_one_eV_a_cell": 0.65, "added_atoms": "1 F bonded to 1 H; 1 H bonded to 1 F. Broken bonds of the surface's own: 0."}]}, "structure": {"about": "Relaxed in r²SCAN+rVV10, in Cartesian Å, and without its 52 deepest atoms.", "cell": [[12.048, 0.0, 0.0], [-0.184, 12.041, 0.0], [0.0, 0.0, 30.0]], "added": ["H 8.56 1.58 11.79", "F 4.61 3.57 10.74"], "others": ["F 2.42 6.57 12.66", "F 10.36 9.50 12.07", "O 0.37 7.95 11.93", "F 6.76 2.82 11.84", "F 11.38 1.20 11.65", "Si 1.81 7.38 11.47", "F 5.35 8.44 11.38", "O 8.82 0.92 11.14", "Si 11.14 8.52 11.13", "O 2.79 8.61 11.12", "O 4.33 10.75 10.76", "O 10.14 7.33 10.71", "Si 4.20 9.15 10.59", "Si 5.86 2.65 10.56", "F 10.18 4.74 10.55", "Si 10.31 0.92 10.53", "O 5.44 1.12 10.43", "O 1.61 6.37 10.23", "O 10.38 11.52 9.86", "O 11.68 9.29 9.81", "Si 10.12 6.07 9.71", "Si 4.57 11.91 9.67", "O 10.54 2.04 9.39", "O 6.68 3.16 9.27", "O 3.34 0.35 9.08", "O 4.33 8.85 9.01", "Si 11.39 10.64 8.97", "O 8.69 6.01 8.93", "Si 1.02 6.02 8.77", "O 11.45 6.12 8.77", "O 0.72 11.41 8.70", "O 5.54 11.38 8.47", "O 6.65 7.80 8.47", "O 1.49 4.51 8.39", "O 7.71 0.94 8.22", "Si 2.05 0.35 8.12", "O 8.07 10.43 8.11", "O 1.48 1.86 8.05", "Si 7.40 2.51 7.98", "Si 7.99 7.06 7.92", "Si 10.25 2.43 7.87", "Si 5.22 8.22 7.83", "O 8.84 3.22 7.74"]}, "beyond_DFT": {"method": "The RPA is exact exchange and the random-phase approximation's correlation on PBEsol's orbitals, in our DFT code, as single points without spin on the r²SCAN+rVV10 structures, and rSE adds renormalised single excitations. The slabs have one shifted k-point, or 2×2 where that needed a large correction, and 10 Å or more of vacuum, and the response a cutoff of 200 eV, with our DFT code's own corrections for the mesh and that cutoff. A 2×2 mesh moved three such energies by at most 2%, and six with large corrections by 1 to 22% (about 0.02 eV at most). 400 eV moved three on Si(100) by about 1%. These values haven't been checked against measurements.", "k_mesh": "1×1", "reaction": "HF(g) → HF(surface, split or whole)", "mean_from_the_starting_surface_eV": {"RPA": -0.97, "RPA+rSE": -1.0}}, "run_times": ["r²SCAN+rVV10 relaxation of the starting surface in our DFT code, with other functionals' single points, 2 runs (95 atoms): 427 to 536 s each on 16 vCPUs (AMD EPYC).", "r²SCAN+rVV10 relaxations of a gas in our DFT code, with other functionals' single points, 2 runs (2 to 5 atoms): 69 to 1,851 s each on 8 vCPUs (AMD EPYC).", "relaxations with the treatment undone, on the learned potential PET-MAD-S (1.6): 31 s on 16 vCPUs (AMD EPYC).", "HSE06 single points in our DFT code, from r²SCAN+rVV10's states, 2 runs (92 to 95 atoms): 1,355 to 1,808 s each on 32 vCPUs (AMD EPYC 9755, Intel Xeon).", "basin hopping on the learned potentials PET-MAD-XS and PET-MAD-S (1.6), 3 runs (97 atoms): 986 to 1,292 s each on 16 vCPUs (AMD EPYC).", "r²SCAN+rVV10 relaxations of a coverage's candidates in our DFT code, with other functionals' single points (97 atoms): 1,701 s on 16 vCPUs (AMD EPYC).", "r²SCAN+rVV10 relaxations of the surfaces that products leave behind, in our DFT code, with other functionals' single points (92 atoms): 814 s on 16 vCPUs (Intel Xeon).", "the RPA on PBEsol's orbitals, in our DFT code, 2 runs (95 to 97 atoms): 69 to 70 s each on one H100.", "the RPA on PBEsol's orbitals, in our DFT code (2 atoms): 10 s on one H200."]}